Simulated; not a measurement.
{"formula": "Ba2PtAg", "space_group": "P2_1/m", "property": "Bader charges", "method": {"name": "r²SCAN, with Bader's analysis of the density", "program": "our DFT code", "known_error": "In our tests on over 100 crystals, our DFT code's and VASP's mean charges of an element differed by 0.01 e in the median, and by about 0.3 e at most, in perchlorates, where our DFT code's match a calculation with all the electrons."}, "notes": ["A Bader charge is not an oxidation state: in a salt it's usually smaller, and in an alloy it also counts how the atoms share the space.", "Our own script averages the atoms' charges, and gives any maximum of the density on a bond between two like atoms of a non-metal or metalloid to those atoms.", "Electrons between the atoms, as in an electride, count as an atom's unless the density has a maximum there.", "The values leave out spin–orbit coupling."], "values": {"mean_charges_e": {"Ba": 1.18, "Pt": -1.53, "Ag": -0.82}, "mean_basin_volumes_Å3": {"Ba": 30.0, "Pt": 36.7, "Ag": 33.0}}, "structure": {"cell": {"a": 6.516, "b": 4.718, "c": 9.035, "beta": 110.92}, "sites": [["Ba", "2e", 0.2167, 0.25, 0.4398], ["Ba", "2e", 0.2329, 0.25, 0.9216], ["Pt", "2e", 0.6404, 0.25, 0.2853], ["Ag", "2e", 0.6444, 0.25, 0.7833]], "relaxed_in": "r²SCAN", "starting_structure": "a calculated one from the Alexandria database"}, "ground_state": {"method": "r²SCAN", "program": "our DFT code", "energy_above_hull_meV_per_atom": 23, "magnetic_order": "none"}, "run_times": {"this_property": ["Our DFT code, r²SCAN single point with Bader charges (8 atoms, 336 k-points): 15 s on 16 vCPUs (AMD EPYC)."]}}